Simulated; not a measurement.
{"property": "core-level binding energies and their shifts (XPS)", "surface": "Si₀.₅Ge₀.₅(100)-(2×1), with one Cl on each dimer atom", "species": "Cl2 (chlorine), after a reaction on the surface. It is split into 2 × Cl (bonded to the surface's Si). Within the adsorbate 1 Cl–Cl bond opened. Within the slab 1 Si–Si bond opened.", "structure_from": "r²SCAN+rVV10 in our DFT code relaxed it, after a search with a learned potential. That search was for the whole adsorbate and met this product on the way, so other products may lie lower, and the barrier to it wasn't calculated. In that functional it lies at -1.87 eV from the clean slab and the free adsorbate.", "series": ["Core levels of the products of the adsorption of chlorinating gases on Si₀.₅Ge₀.₅(100)-(2×1), with one Cl on each dimer atom, changing the gas", "Core levels of the products of the adsorption of Cl2 on the Cl-ended (100) faces of Si and Ge, changing the share of Ge", "Core levels of the products of the adsorption of Cl2 on Si₀.₅Ge₀.₅(100), changing how the surface is ended"], "slab": "The slab was cut from the bulk crystal, with 7 atomic layers and an H-capped back. The lowest 2 layers and their H are held. Here its cell has 28 Si, 28 Ge, 16 H and 10 Cl in all, on 1.22 nm², which makes 0.82 of the added species per nm². The alloy is one random arrangement, with each layer half Ge and every dimer Si–Ge, whereas Ge gathers at a real face.", "definition": "A binding energy is the energy that takes one electron out of that atom's core shell, with the other electrons relaxed and the nuclei held, as in the main line of an X-ray photoelectron spectrum (XPS). It counts from the clean face's vacuum level, with the substrate's own lines held where they are on the clean face, as spectra are aligned in practice. A measured spectrum counts from the sample's Fermi level, and so lies several eV lower, so it's the distances between the lines here, the substrate's included, that compare with one. A shift is this line less the other, so that a positive one is a higher binding energy. Its initial-state part is the change in the depth of the shell's Kohn–Sham level without a hole, and its final-state part is the rest, which is negative where the hole is better screened. Satellites, multiplets and vibrations are left out.", "method": "Plane-wave PAW DFT in VASP 6.6.1, in r²SCAN, HSE06 and PBEsol, all on that one structure, with a cutoff of 450 eV, real-space projectors, Gaussian smearing of 0.05 eV, a shifted 2×2 mesh, and the Coulomb kernel cut off across the vacuum. The PAW files are Si_GW, Ge_d, H and Cl_GW. Each energy is the difference of two self-consistent total energies, with and without the hole (ΔSCF). The hole is spherical and has no spin, and the rest of the core is frozen. The runs have no spin. The electron leaves the slab. Our own classical correction turns the thin slab, with a hole in every cell, into a thick solid with one hole. It treats the hole as a charge in a layered dielectric (after Komsa and Pasquarello, Phys. Rev. Lett. 110, 095505, 2013), whose permittivity is the slab's own answer to a field in r²SCAN. With a hole the bands' fillings are held, with few or no empty bands, so VASP's warnings of too few bands and of their order are expected. The energy is minimised until a step gains under 3 meV, or for at most 16 steps (twice, if those still gain over 30), in PBEsol from the ground state's orbitals, and then in each other functional from the last one's. That aims at the state which grows out of the ground state, though where the hole pulls an empty level down, electrons can drift into it. Ge's 3d shell is in the valence, so a hole in its 3p shell stands in for one in 3d. HSE06 took one point of that mesh, plus r²SCAN's change from there to the whole mesh. Charges are Bader's, from critic2, and count the hole's own. They're only a rough guide to a shift, since a hole makes its atom's basin swell, and the border between two atoms of one element moves easily. So a species' gain of Bader electrons overstates what the hole draws from the slab, most of all where its atom is bonded to the surface. A bond here is a distance within about 0.4 Å of the sum of two covalent radii.", "scale": "The calculation gives only differences, so each functional is made to match one measured line of each element, which no shift depends on: Cl 2p3/2 at 207.39 eV in HCl gas (as given by Beach, 1985); Si 2p3/2 at 107.1 eV in SiH4 gas (our estimate from the 107.3 eV that Ozaki et al., 2016 give for Si 2p, which we take for the doublet's centre); Ge 3d5/2 at 36.85 eV in GeH4 gas (our estimate from the unresolved doublet's 36.9 eV in Perry and Jolly, 1973, on a later calibration).", "known_errors": "Our lab check was on bare and ended faces of Si, Ge, diamond and SiC, small organic molecules on Si and Ge, and bare III–V faces. r²SCAN missed 31 measured shifts between two lines of one element in one sample by 0.12 eV on average, or 25% of their mean size (HSE06 by 0.12 eV and PBEsol by 0.14 eV), and by 0.6 at most, and had the right sign in 24 of the 25 of 0.2 eV or more. It missed 6 distances between lines of unlike elements by 0.17 eV on average, or 0.06% (HSE06 by 0.16 eV and PBEsol by 0.24 eV), and by 0.3 at most. In a change of those from one species or surface to another it missed by 0.23 eV, or 25% of the changes' mean size. That met our own marks. On the molecules by which we chose the PAW files, r²SCAN's shifts differed on average from those of all-electron PySCF, whose whole core relaxes, by 0.09 eV for Cl (3%; 7 molecules; 0.03 eV in the final-state part alone), 0.18 eV for Si (7%; 6 molecules; 0.11 eV in the final-state part alone) and 0.04 eV for Ge (1%; 5 molecules; 0.10 eV in the final-state part alone). In tests on a few insulators and semiconductors, a line moved by 0.03 eV on average and 0.16 at most with the holes twice as far apart, at the same coverage (21 holes, in PBEsol); by 0.03 eV on average and 0.10 at most with a thicker slab (9 holes, in PBEsol); by 0.01 eV on average and 0.08 at most with a finer k-mesh (15 holes, in PBEsol); by 0.03 eV on average and 0.13 at most with a cutoff of 600 eV and exact projectors (9 holes, in r²SCAN). Between our thin slabs of one compound, the distance of the substrate's own lines from each other varies by up to about 0.4 eV (0.7 in SrTiO₃). No shift of a surface species from a free molecule was checked against measurements, and such a one also has the error of the face's vacuum level. The lines are for this coverage, and include the field of the species in the other cells. In three PBEsol tests outside metals, a quarter of the coverage moved a line by 0.14 to 0.37 eV, or 14 to 27% of the species' change to the vacuum level. A line also depends on its structure: bonds 0.02 Å shorter moved one molecule's Hf 4f by 0.22 eV.", "substrate": {"about": "Its own lines are of a hole on one atom near the clean slab's middle, which is only 6 Å under its outermost atoms, moved by their initial-state shifts to the mean of that element's atoms there.", "binding_energy_eV": {"Si 2p3/2": {"r²SCAN": 105.31, "HSE06": 105.43, "PBEsol": 105.36}, "Ge 3d5/2": {"r²SCAN": 34.98, "HSE06": 35.11, "PBEsol": 34.96}}, "standard_deviation_of_those_atoms'_levels_in_r²SCAN_eV": {"Si": 0.14, "Ge": 0.1}, "electronic_permittivity_in_the_slab's_middle_in_r²SCAN": 12.7, "change_of_the_vacuum_level_from_the_clean_face's_in_r²SCAN_eV": -0.05}, "lines": [{"line": "Cl 2p3/2", "atom": "Cl1", "which_is": "Cl, bonded to Si of the surface", "atoms_like_it_with_itself": 1, "bond_lengths_ang": {"surface Si": [2.06]}, "height_over_the_clean_face's_outermost_heavy_atom_ang": 0.1, "binding_energy_eV": {"r²SCAN": 204.75, "HSE06": 204.75, "PBEsol": 204.67}, "shifts": [{"from": "free Cl2's Cl bonded to Cl", "eV": {"r²SCAN": -3.17, "HSE06": -3.14, "PBEsol": -3.24}, "initial-state_part_in_r²SCAN_eV": -0.53, "final-state_part_in_r²SCAN_eV": -2.64}], "in_r²SCAN": {"bader_charge_without_and_with_the_hole_e": [-0.72, -0.02], "species'_gain_of_bader_electrons_with_the_hole": 0.32, "correction_for_the_hole's_images_already_included_eV": 2.6}}, {"line": "Cl 2p3/2", "atom": "Cl2", "which_is": "Cl, bonded to Si of the surface", "atoms_like_it_with_itself": 1, "bond_lengths_ang": {"surface Si": [2.11]}, "height_over_the_clean_face's_outermost_heavy_atom_ang": -2.1, "binding_energy_eV": {"r²SCAN": 204.71, "HSE06": 204.73, "PBEsol": 204.63}, "shifts": [{"from": "free Cl2's Cl bonded to Cl", "eV": {"r²SCAN": -3.21, "HSE06": -3.16, "PBEsol": -3.27}, "initial-state_part_in_r²SCAN_eV": -0.16, "final-state_part_in_r²SCAN_eV": -3.05}], "in_r²SCAN": {"bader_charge_without_and_with_the_hole_e": [-0.75, -0.1], "species'_gain_of_bader_electrons_with_the_hole": 0.33, "correction_for_the_hole's_images_already_included_eV": 2.38}}, {"line": "Si 2p3/2", "atom": "Si3", "which_is": "surface Si bonded to 2 Si and Ge, and to Cl of the species", "atoms_like_it_with_itself": 1, "bond_lengths_ang": {"Si": [2.33, 2.42], "Ge": [2.41], "species Cl": [2.11]}, "height_over_the_clean_face's_outermost_heavy_atom_ang": -3.4, "binding_energy_eV": {"r²SCAN": 106.13, "HSE06": 106.29, "PBEsol": 106.1}, "shifts": [{"from": "the substrate's own line", "eV": {"r²SCAN": 0.83, "HSE06": 0.86, "PBEsol": 0.73}, "initial-state_part_in_r²SCAN_eV": 0.67, "final-state_part_in_r²SCAN_eV": 0.16}], "in_r²SCAN": {"bader_charge_without_and_with_the_hole_e": [0.66, -0.36], "correction_for_the_hole's_images_already_included_eV": 2.34}}, {"line": "Si 2p3/2", "atom": "Si4", "which_is": "surface Si bonded to Cl and 2 Ge, and to Cl of the species", "atoms_like_it_with_itself": 1, "bond_lengths_ang": {"Cl": [2.05], "Ge": [2.39, 2.57], "species Cl": [2.06]}, "height_over_the_clean_face's_outermost_heavy_atom_ang": -1.1, "binding_energy_eV": {"r²SCAN": 106.84, "HSE06": 106.97, "PBEsol": 106.74}, "shifts": [{"from": "the substrate's own line", "eV": {"r²SCAN": 1.53, "HSE06": 1.54, "PBEsol": 1.37}, "initial-state_part_in_r²SCAN_eV": 1.26, "final-state_part_in_r²SCAN_eV": 0.27}], "in_r²SCAN": {"bader_charge_without_and_with_the_hole_e": [1.56, 0.87], "correction_for_the_hole's_images_already_included_eV": 2.45}}], "agreement_of_the_functionals": {"shifts_whose_sign_they_agree_on": 4, "shifts_whose_sign_they_disagree_on": 0, "their_mean_span": "0.12 eV, or 6% of the shifts' mean size"}, "clean_face's_top_atoms'_binding_energies_in_r²SCAN_eV": ["Cl bonded to Ge, 0.1 Å deep: 204.16", "Si bonded to Cl and 3 Ge, 2.0 Å deep: 106.12", "Cl bonded to Si, 0.1 Å deep: 204.76", "Si bonded to Cl, Si and 2 Ge, 2.1 Å deep: 106.08", "Si bonded to Cl, 2 Si and Ge, 2.1 Å deep: 106.07"], "structure": {"about": "In Å, with z along the outward normal. The atoms with lines are numbered, and the rest of the species and the slab's nearest atoms follow.", "cell_ang": [[11.067, 0.0, 0.0], [0.0, 11.067, 0.0], [0.0, 0.0, 22.0]], "atoms": ["Cl1 0.00 0.00 0.00", "Cl2 -1.70 1.42 -2.14", "Si3 -0.06 1.64 -3.45", "Si4 -0.85 -1.47 -1.15", "Cl -1.55 -2.75 0.29", "Si -1.43 2.93 -4.83", "Ge 1.02 -2.62 -2.08", "Ge 1.85 2.32 -2.16", "Si 1.14 0.00 -4.77", "Ge -2.63 -1.54 -3.01", "Cl 1.38 3.03 -0.17", "Si -2.93 4.22 -3.53", "Cl -4.22 2.72 -0.22", "Ge -4.72 3.27 -2.26"]}, "run_times": ["the ground state of a slab in VASP, in PBEsol and then r²SCAN, with its answer to a field (82 atoms): 808 s on 16 vCPUs (Intel Xeon).", "the ground state of a slab in VASP, in PBEsol and then r²SCAN and then HSE06 (82 atoms): 1,407 s on 16 vCPUs (Intel Xeon).", "a core hole of a slab in VASP, in PBEsol and then r²SCAN, 4 runs (82 atoms): 390 to 663 s each on 16 vCPUs (AMD EPYC, Intel Xeon).", "a core hole of a slab in VASP, in PBEsol and then r²SCAN and then HSE06, 4 runs (82 atoms): 750 to 1,300 s each on 16 vCPUs (AMD EPYC, Intel Xeon)."]}